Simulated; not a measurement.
{"title": "B₂H₆(g) → BH₃* + BH₃(g), at the two atoms of one dimer (bare Si and bare Si) on otherwise Cl-covered Si(001)-2×1", "sort": "dissociative adsorption", "process": "epitaxy on Si from the vapour, or its doping, pretreatment or contamination", "equation": "B₂H₆(g) → BH₃* + BH₃(g)", "surface": "Cl-covered Si(001)-2×1: rows of dimers, eight to a cell. Each dangling bond bears Cl, except at the reacting site. The site is the two atoms of one dimer (Si and Si), which are bare. What it costs to uncover a site isn't counted. In the equation, * marks a group on the surface.", "molecules": ["diborane"], "series": [{"series": "dissociative adsorption, as the cover of the other sites changes (reaction: B₂H₆(g) → BH₃* + BH₃(g); crystal: Si; face: (001)-2×1; at the two atoms of one dimer (bare Si and bare Si))", "what_changes": "the cover of the other sites", "here": "Cl"}, {"series": "dissociative adsorption, as the reaction changes (crystal: Si; face: (001)-2×1; cover of the other sites: Cl; at the two atoms of one dimer (bare Si and bare Si))", "what_changes": "the reaction", "here": "B₂H₆(g) → BH₃* + BH₃(g)"}, {"series": "dissociative adsorption, as the crystal changes (reaction: B₂H₆(g) → BH₃* + BH₃(g); face: (001)-2×1; cover of the other sites: Cl; site: the two atoms of one dimer)", "what_changes": "the crystal", "here": "Si, at the two atoms of one dimer (bare Si and bare Si)"}], "method": {"slab": "The slab has 7 atomic layers, and was built at the bulk's r²SCAN+rVV10 lattice constants. Its lowest two layers are held, as is the underside's ending of H. The top's reconstruction and cover were chosen, and weren't tested against others. For this record DFT relaxed all but the 64 held atoms of the slab's 158 (Si₁₁₂H₃₂Cl₁₄), in a periodic cell of 15.37 by 15.37 Å at 90° (2.36 nm²) that is 27.5 Å high.", "dft": "Plane-wave PAW DFT in our DFT code, with a cutoff of 510 eV (around which the plane waves fade out), the single k-point (0.25, 0.25), Gaussian smearing of 0.02 eV and a dipole correction. Each gas is one molecule in a box, at the same cutoff. Structures were converged on r²SCAN+rVV10's own forces, to 0.03 eV/Å unless a doubt says otherwise, by our optimiser, in which a learned potential only chooses the next point. Each energy is then a single point with a search for lower electronic states, magnetic ones included. The values in HSE06-D3(BJ), rev-vdW-DF2 and RPBE are such single points on r²SCAN+rVV10's structures, and not those methods' own minima or saddles. RPBE has no dispersion term, so can put a state that dispersion binds, as it does a large adsorbed molecule, far too high.", "search": "Paths were searched with the potential PET-MAD (PET-MAD-S 1.6, learned from r²SCAN without spin), with D3(BJ) added. From 2 choices of reacting atoms it relaxed 112 poses with the bonds half made, tried to climb from 17 of them to saddles, and drove the bonds from 10 other starts, and found 5 paths, repeats included. One of the lowest paths was then tried in DFT. Each saddle has a negative curvature in DFT, and was followed down on both sides. A lower path, or another reaction altogether, may exist. Any barrier between the gas and the path's start wasn't searched for in DFT.", "clusters": "A value “on a cluster” is the slab's in HSE06-D3(BJ), plus the named method's less HSE06-D3(BJ)'s on H18B2Si9, which is cut from each structure around the reacting atoms, with H on its 12 cut bonds. A gas is its own cluster. Those runs are our DFT code's, all-electron and scalar-relativistic, with the functionals in x2c-TZVPPall with added diffuse functions, and with no counterpoise correction. CCSD(T) is on restricted Hartree–Fock orbitals, with a frozen core and frozen natural orbitals, in x2c-TZVPPall, and MP2 adds the step to x2c-QZVPPall with diffuse functions, without extrapolating. Whatever the cluster leaves out, such as most of a molecule's binding by dispersion, stays the hybrid's. As a test of the cut, the change from r²SCAN+rVV10 to HSE06-D3(BJ) in the reaction energy differs by 0.04 eV between cluster and slab, or 25% of that value.", "zero_point_terms": "They are harmonic, from the vibrations of 12 atoms at and around the reacting bonds, with all the others held. Each is for r²SCAN+rVV10's own states, and needn't suit a method whose value is between others.", "warnings": "The optimiser's points go through the program's interface for dynamics, which can warn of a trajectory's energy whenever the search jumps to an unrelated structure. A real change of electronic state at a given structure shows against its single point, and is then listed as a doubt."}, "known_errors": ["This sort of step missed our check against measurements. Against 3 measured activation energies of hydrides' and HCl's sticking on Si(001) and Ge(001), with zero-point terms added and the lowest of our mechanisms for each, r²SCAN+rVV10 was off by 0.33 eV on average (98% of their mean size), and too low in each. On the same structures the error was 0.26 eV (77%) in HSE06-D3(BJ), 0.21 eV (62%) in rev-vdW-DF2, 0.19 eV (57%) in RPBE. An apparent activation energy of sticking is only a rough measure of the saddle's energy from the gas.", "In 94 random steps of this kind, a second search with two to four times the tries found a path more than 0.1 eV lower, or one with no barrier, in 6, where barriers averaged 1.0 eV. Six slower ones hadn't ended, and neither search can find a mechanism that wasn't among its routes.", "On our structures, mostly of non-metals, VASP's single points repeated 133 of r²SCAN+rVV10's barriers to 0.008 eV on average (1% of their mean size), and 159 reaction energies to 0.012 eV (1%). A finer k-mesh moved such values by under 0.01 eV on average (under 1%), and by 0.17 eV at most.", "Energies are electronic ones, extrapolated to no smearing, with no zero-point, thermal or entropy terms and no spin–orbit coupling. They hold for this slab and coverage, and the slab's size wasn't varied for this case."], "reacting_bonds": {"site_and_mechanism": "one BH₃ stays on a surface Si atom", "bonds_to_form": ["B159–Si12"], "bonds_to_break": ["B159–B160", "B159–H161", "B160–H162"], "bonds_free_to_break_or_stay": ["B159–H163"]}, "outcome": "One saddle was found on the path. After that the atoms had to be dragged into the product's bonding, and fell out of it when they were let go, so the path's end is no minimum. The path's largest rise is from intermediate 1 to the products apart.", "values": [{"quantity": "barrier, for a part of the step", "definition": "The energy of the saddle less that of the path's start.", "eV": {"r²SCAN+rVV10": 0.2, "CCSD(T) on a cluster": 0.39, "HSE06-D3(BJ)": 0.22, "rev-vdW-DF2": 0.28, "RPBE": 0.27, "ωB97M-V on a cluster": 0.41}, "agreement": "The slab's 3 methods with dispersion span 0.08 eV, or 40% of r²SCAN+rVV10's value.", "zero_point_term_to_add_eV": {"r²SCAN+rVV10": -0.06}}, {"quantity": "saddle's energy from the gas, for a part of the step", "definition": "The energy of the saddle less that of the reactants apart. It's negative where the saddle lies below the gas's level.", "eV": {"r²SCAN+rVV10": -0.26, "CCSD(T) on a cluster": -0.01, "HSE06-D3(BJ)": -0.31, "rev-vdW-DF2": -0.18, "RPBE": 0.35, "ωB97M-V on a cluster": -0.08}, "agreement": "The slab's 3 methods with dispersion agree on the sign, and span 0.13 eV, or 50% of r²SCAN+rVV10's value. RPBE, without dispersion, has the opposite sign to r²SCAN+rVV10.", "zero_point_term_to_add_eV": {"r²SCAN+rVV10": -0.03}}, {"quantity": "largest rise", "definition": "Each method's own largest rise from one state to a later one, between the reactants and the products, among the states that it calculated. In r²SCAN+rVV10 it's from intermediate 1 to the products apart.", "eV": {"r²SCAN+rVV10": 0.48, "CCSD(T) on a cluster": 0.39, "HSE06-D3(BJ)": 0.52, "rev-vdW-DF2": 0.45, "RPBE": 0.35, "ωB97M-V on a cluster": 0.41}, "agreement": "The slab's 3 methods with dispersion span 0.07 eV, or 15% of r²SCAN+rVV10's value.", "zero_point_term_to_add_eV": {"r²SCAN+rVV10": -0.13}}, {"quantity": "adsorption energy", "definition": "The energy of the path's start less that of the reactants apart. It's negative where the gas binds, before it reacts. Only places near the reacting sites were searched.", "eV": {"r²SCAN+rVV10": -0.46, "CCSD(T) on a cluster": -0.4, "HSE06-D3(BJ)": -0.53, "rev-vdW-DF2": -0.46, "RPBE": 0.08, "ωB97M-V on a cluster": -0.5}, "agreement": "The slab's 3 methods with dispersion agree on the sign, and span 0.07 eV, or 15% of r²SCAN+rVV10's value. RPBE, without dispersion, has the opposite sign to r²SCAN+rVV10.", "zero_point_term_to_add_eV": {"r²SCAN+rVV10": 0.03}}, {"quantity": "reaction energy", "definition": "The energy of the products apart less that of the reactants apart. It's negative where the step releases energy. The surface after was relaxed from this path's end, and may not be in its lowest form.", "eV": {"r²SCAN+rVV10": -0.16, "CCSD(T) on a cluster": -0.16, "HSE06-D3(BJ)": -0.1, "rev-vdW-DF2": -0.02, "RPBE": 0.25, "ωB97M-V on a cluster": -0.2}, "agreement": "The slab's 3 methods with dispersion agree on the sign, and span 0.14 eV, or 88% of r²SCAN+rVV10's value. RPBE, without dispersion, has the opposite sign to r²SCAN+rVV10.", "zero_point_term_to_add_eV": {"r²SCAN+rVV10": -0.18}}], "notes": ["Where two minima follow each other on the path, the saddle between them wasn't located. They can differ in conformation or in bonding.", "No rate is given, since the barrier or the vibrations that were calculated don't support one.", "HSE06-D3(BJ)'s values, and those on a cluster that build on them, are less sure, since the program warned of the surface before the step, the path's start and the saddle (dispersion reference change)."], "states": {"about": "All of these are r²SCAN+rVV10's, unless a key names another method. An atom's number is its place in the cell, and a bonded neighbour is any atom within about 1.3 times the sum of the covalent radii, which at a saddle can be a mere contact. Energies count from the surface before the step, with any arriving gas far away. An imaginary wavenumber is from DFT's curvature along a direction that the optimiser's model gave, so its size is a lower limit. Stiff vibrations are the harmonic ones above 1300 cm⁻¹, of the atoms around the reacting bonds alone. Bader's charges are left out where their basins were doubtful, and on a slab with covalent bonds between like atoms, where their signs can mislead. Löwdin's are on another scale, and are too positive by the electrons that their orbitals miss, as their mean shows. A slab's gap and edges are those of the whole thin slab at its k-points, surface states and underside included, so they aren't the material's own. Those points omit Γ, so they can overstate even the slab's gap, and serve only to compare states. Where a molecule has no bound empty level, its LUMO is a state of its box. The dipole is the whole cell's, and is positive where its positive end is on top.", "in_order": [{"state": "the surface before the step", "is": "a minimum", "bonded_neighbours_Å": {"Si12": "Si11 2.30, Si28 2.33, Si24 2.33"}, "loewdin_charges_e": {"Si12": 0.24, "mean of all atoms": 0.04}, "gap_eV": {"r²SCAN+rVV10": 1.18, "HSE06-D3(BJ)": 1.57}, "band_edges_from_the_vacuum_eV": {"r²SCAN+rVV10": {"highest_filled": -6.08, "lowest_empty": -4.9}, "HSE06-D3(BJ)": {"highest_filled": -6.34, "lowest_empty": -4.77}}, "dipole_e_Å": -1.12}, {"state": "the arriving gas", "is": "a molecule of B₂H₆", "lengths_Å": {"B159–B160": 1.75, "B159–H161": 1.31, "B160–H162": 1.31, "B159–H163": 1.19}, "stiff_vibrations_per_cm": [1711, 1884, 2027, 2189, 2600, 2614, 2691, 2706], "bonded_neighbours_Å": {"B159": "H163 1.19, H164 1.19, H162 1.31, H161 1.31, B160 1.75", "B160": "H166 1.19, H165 1.19, H161 1.31, H162 1.31, B159 1.75", "H161": "B160 1.31, B159 1.31", "H162": "B159 1.31, B160 1.31"}, "loewdin_charges_e": {"B159": -0.15, "B160": -0.15, "H161": 0.21, "H162": 0.21, "mean of all atoms": 0.05}, "homo_lumo_gap_eV": {"r²SCAN+rVV10": 6.54, "HSE06-D3(BJ)": 7.48}}, {"state": "the path's start", "is": "a minimum", "energy_eV": -0.46, "lengths_Å": {"B159–Si12": 2.76, "B159–B160": 1.73, "B159–H161": 1.3, "B160–H162": 1.34, "B159–H163": 1.25}, "stiff_vibrations_per_cm": [1638, 1797, 2082, 2150, 2201, 2631, 2728, 2741], "bonded_neighbours_Å": {"Si12": "H163 1.84, Si28 2.35, Si24 2.35, Si11 2.37", "B159": "H164 1.18, H163 1.25, H162 1.29, H161 1.30, B160 1.73", "B160": "H165 1.18, H166 1.19, H161 1.33, H162 1.34, B159 1.73", "H161": "B159 1.30, B160 1.33", "H162": "B159 1.29, B160 1.34"}, "loewdin_charges_e": {"Si12": 0.29, "B159": -0.12, "B160": -0.12, "H161": 0.24, "H162": 0.23, "mean of all atoms": 0.04}, "gap_eV": {"r²SCAN+rVV10": 1.47, "HSE06-D3(BJ)": 1.88}, "dipole_e_Å": -0.81, "other_bonds_since_the_reactants": "Si12–H163 formed"}, {"state": "the saddle", "is": "a saddle", "energy_eV": -0.26, "lengths_Å": {"B159–Si12": 2.35, "B159–B160": 1.81, "B159–H161": 1.56, "B160–H162": 1.33, "B159–H163": 1.32}, "angles_deg": {"B160–B159–Si12": 139, "H161–B159–Si12": 127, "H163–B159–Si12": 44}, "imaginary_wavenumber_per_cm": 249, "stiff_vibrations_per_cm": [1571, 1667, 1757, 2091, 2322, 2595, 2677, 2699], "bonded_neighbours_Å": {"Si12": "H163 1.67, Si28 2.35, Si24 2.35, Si11 2.35, B159 2.35", "B159": "H164 1.18, H162 1.30, H163 1.32, B160 1.81, Si12 2.35, Si11 2.51", "B160": "H165 1.19, H166 1.19, H161 1.24, H162 1.33, B159 1.81", "H161": "B160 1.24", "H162": "B159 1.30, B160 1.33"}, "loewdin_charges_e": {"Si12": 0.33, "B159": -0.16, "B160": -0.31, "H161": 0.18, "H162": 0.22, "mean of all atoms": 0.04}, "gap_eV": {"r²SCAN+rVV10": 1.53, "HSE06-D3(BJ)": 1.93}, "dipole_e_Å": -1.13, "other_bonds_since_the_reactants": "Si11–B159 and Si12–H163 formed"}, {"state": "intermediate 1", "is": "a minimum", "energy_eV": -0.64, "lengths_Å": {"B159–Si12": 2.28, "B159–B160": 2.12, "B159–H161": 2.46, "B160–H162": 1.4, "B159–H163": 1.44}, "stiff_vibrations_per_cm": [1583, 1730, 2085, 2500, 2580, 2604, 2654], "bonded_neighbours_Å": {"Si12": "H163 1.60, B159 2.28, Si24 2.33, Si28 2.34, Si11 2.36", "B159": "H164 1.19, H162 1.26, H163 1.44, Si11 2.04, Si12 2.28, B160 2.12", "B160": "H166 1.20, H161 1.20, H165 1.20, H162 1.40, B159 2.12", "H161": "B160 1.20", "H162": "B159 1.26, B160 1.40"}, "loewdin_charges_e": {"Si12": 0.31, "B159": -0.33, "B160": -0.34, "H161": 0.05, "H162": 0.19, "mean of all atoms": 0.04}, "gap_eV": {"r²SCAN+rVV10": 1.84, "HSE06-D3(BJ)": 2.29}, "dipole_e_Å": -1.46, "other_bonds_since_the_reactants": "Si11–B159 and Si12–H163 formed"}, {"state": "the path's end", "is": "no minimum, but the point to which the atoms were dragged", "energy_eV": -0.25, "lengths_Å": {"B159–Si12": 2.27, "B159–B160": 3.69, "B159–H161": 3.76, "B160–H162": 2.97, "B159–H163": 1.44}, "other_bonds_since_the_reactants": "Si11–B159 and Si12–H163 formed"}, {"state": "the surface after the step", "is": "a minimum", "lengths_Å": {"B159–Si12": 2.26, "B159–H163": 1.44}, "stiff_vibrations_per_cm": [1752, 2544, 2643], "bonded_neighbours_Å": {"Si12": "H163 1.60, B159 2.26, Si24 2.33, Si28 2.34, Si11 2.37", "B159": "H162 1.20, H164 1.20, H163 1.44, Si11 2.04, Si12 2.26", "H162": "B159 1.20"}, "loewdin_charges_e": {"Si12": 0.31, "B159": -0.46, "H162": 0.1, "mean of all atoms": 0.04}, "gap_eV": {"r²SCAN+rVV10": 1.79, "HSE06-D3(BJ)": 2.23}, "band_edges_from_the_vacuum_eV": {"r²SCAN+rVV10": {"highest_filled": -6.28, "lowest_empty": -4.49}, "HSE06-D3(BJ)": {"highest_filled": -6.59, "lowest_empty": -4.36}}, "dipole_e_Å": -1.12, "other_bonds_since_the_reactants": "Si11–B159 and Si12–H163 formed"}, {"state": "the leaving gas", "is": "a molecule of BH₃", "stiff_vibrations_per_cm": [2561, 2691, 2692], "bonded_neighbours_Å": {"B160": "H166 1.19, H165 1.19, H161 1.19", "H161": "B160 1.19"}, "loewdin_charges_e": {"B160": 0.02, "H161": 0.06, "mean of all atoms": 0.05}, "homo_lumo_gap_eV": {"r²SCAN+rVV10": 6.27, "HSE06-D3(BJ)": 7.17}}]}, "structures": {"about": "Positions in Å of the reacting groups and the atoms that hold them, with the vacuum along +z. The slab is periodic in its plane, so two bonded atoms may be printed a cell apart. The minima and saddles are r²SCAN+rVV10's.", "the path's start": "Si11 8.21 7.70 15.31; Si12 10.51 7.69 14.72; Si24 11.42 5.75 13.74; Si28 11.42 9.63 13.76; B159 11.12 7.37 17.39; B160 11.92 8.24 18.66; H161 12.21 7.09 18.04; H162 10.80 8.49 17.97; H163 11.53 7.67 16.25; H164 10.30 6.53 17.53; H165 12.74 9.05 18.38; H166 11.60 7.97 19.77", "the saddle": "Si11 8.24 7.69 15.16; Si12 10.56 7.69 14.72; Si24 11.42 5.73 13.75; Si28 11.42 9.65 13.76; B159 9.95 7.35 16.97; B160 10.10 8.19 18.56; H161 10.91 7.31 18.20; H162 9.29 8.32 17.51; H163 11.05 7.67 16.32; H164 9.67 6.19 16.96; H165 10.61 9.26 18.63; H166 9.38 7.75 19.40", "the surface after the step": "Si11 8.32 7.69 15.01; Si12 10.68 7.69 14.77; Si24 11.42 5.72 13.76; Si28 11.42 9.66 13.76; B159 9.48 7.66 16.69; H162 9.50 8.68 17.31; H163 10.89 7.69 16.35; H164 9.50 6.59 17.23"}, "run_times": ["relaxations with the learned potential PET-MAD and D3(BJ) (158 atoms): 107 s on 8 vCPUs (AMD EPYC).", "search for the step's paths with the learned potential PET-MAD and D3(BJ) (166 atoms): 7,146 s on 16 vCPUs (AMD EPYC).", "r²SCAN+rVV10 relaxation in our DFT code, with the learned potential PET-MAD choosing the steps, 9 runs (158 to 166 atoms): 74 to 256 s each on 16 vCPUs (AMD EPYC).", "r²SCAN+rVV10 single point in our DFT code, with a search for lower electronic states, 13 runs (158 to 166 atoms): 130 to 305 s each on 16 vCPUs (AMD EPYC, Intel Xeon).", "r²SCAN+rVV10 relaxation of a molecule in our DFT code, with the learned potential PET-MAD choosing the steps, 2 runs (4 to 8 atoms): 18 to 34 s each on 8 vCPUs (AMD EPYC, Intel Xeon).", "r²SCAN+rVV10 single point of a molecule in our DFT code, with a search for lower electronic states, 2 runs (4 to 8 atoms): 19 to 32 s each on 8 vCPUs (AMD EPYC, Intel Xeon).", "r²SCAN+rVV10 search for saddles and their ends in our DFT code, with the learned potential PET-MAD choosing the steps (166 atoms): 1,449 s on 16 vCPUs (AMD EPYC).", "search for the lowest product with the learned potential PET-MAD and D3(BJ) (166 atoms): 591 s on 16 vCPUs (AMD EPYC).", "rev-vdW-DF2 single point in our DFT code, with a search for lower electronic states, 2 runs (158 to 162 atoms): 73 to 254 s each on 16 vCPUs (AMD EPYC, Intel Xeon).", "RPBE single point in our DFT code, with a search for lower electronic states, 2 runs (158 to 162 atoms): 59 to 237 s each on 16 vCPUs (AMD EPYC, Intel Xeon).", "HSE06-D3(BJ) single point in our DFT code, with a search for lower electronic states (162 atoms): 2,283 s on 16 vCPUs (Intel Xeon).", "a run of our DFT code that needed more memory (162 atoms): 1,760 s on 16 vCPUs (Intel Xeon).", "ωB97M-V single point in our DFT code, with a search for lower electronic states (162 atoms): 1,724 s on 32 vCPUs (AMD EPYC).", "rev-vdW-DF2 single point of a molecule in our DFT code, with a search for lower electronic states, 2 runs (4 to 8 atoms): 9 to 12 s each on 8 vCPUs (AMD EPYC, Intel Xeon).", "RPBE single point of a molecule in our DFT code, with a search for lower electronic states, 2 runs (4 to 8 atoms): 6 to 10 s each on 8 vCPUs (AMD EPYC, Intel Xeon).", "HSE06-D3(BJ) single point of a molecule in our DFT code, with a search for lower electronic states, 2 runs (4 to 8 atoms): 13 to 14 s each on 8 vCPUs (AMD EPYC, Intel Xeon).", "HSE06-D3(BJ) single point in our DFT code, with a search for lower electronic states (158 atoms): 27 s on one H200.", "rev-vdW-DF2 single points on 4 structures in our DFT code, with a search for lower electronic states (166 atoms): 452 s on 16 vCPUs (AMD EPYC).", "RPBE single points on 4 structures in our DFT code, with a search for lower electronic states (166 atoms): 333 s on 16 vCPUs (AMD EPYC).", "HSE06-D3(BJ) single points on 4 structures in our DFT code, with a search for lower electronic states (166 atoms): 108 s on one H200.", "r²SCAN+rVV10 force constants by finite differences in our DFT code, 5 runs (158 to 166 atoms): 274 to 1,433 s each on 16 vCPUs (AMD EPYC).", "r²SCAN+rVV10 force constants by finite differences in our DFT code, 2 runs (4 to 8 atoms): 70 to 83 s each on 8 vCPUs (AMD EPYC, Intel Xeon).", "single points of a molecule or a capped cluster in HSE06-D3(BJ), ωB97M-V, r²SCAN+rVV10, in a triple-zeta basis, in our DFT code, 7 runs (4 to 29 atoms): 3 to 58 s each on 8 vCPUs (AMD EPYC, Intel Xeon).", "CCSD(T) of a molecule or a capped cluster in a triple-zeta basis, with MP2 in a quadruple-zeta one, in our DFT code, 5 runs (21 to 29 atoms): 105 to 281 s each on 32 vCPUs (AMD EPYC).", "CCSD(T) of a molecule or a capped cluster in a triple-zeta basis, with MP2 in a quadruple-zeta one, in our DFT code, 2 runs (4 to 8 atoms): 5 s each on 8 vCPUs (AMD EPYC)."]}